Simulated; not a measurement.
{"formula": "WCrSi2", "space_group": "P4mm", "property": "optical response and colour of a metal", "method": {"name": "r²SCAN", "program": "dft", "known_error": "In our tests on 21 metals, its reflectance near 633 nm missed the measured one by 4 percentage points in the median, but by 19 to 28 in copper, TiN and AuAl₂, and in an earlier test by 38 in VN."}, "notes": ["The spectrum is that of independent particles, without local fields or spin–orbit coupling. The free electrons' damping isn't calculated, but taken as 0.1 eV. The transitions between bands are smeared by 0.1 eV, and their lifetimes, which would smooth peaks and dips, are left out.", "A reflectance is a flat surface's at normal incidence, and the colour is that of its mirror reflection in daylight. They and ε are means over polarisations. The film is free-standing and has that mean ε, and the sunlight is AM1.5G. The sphere is far smaller than the wavelength, and a value for a range is a mean over photon energy.", "The lowest plasmon is taken as the first energy at which ε₁ rises through zero with an ε₂ under 2, or under 5 if that zero is sharp. The strongest peak of energy loss can lie far higher. Over 8 eV ε₁ often grazes zero, so the plasmon can be many eV wide, and another zero could have counted. Its energy hasn't been tested against measurement.", "The remaining notes are on the crystal's structure and ground state.", "r²SCAN puts the magnetic metals Cr, Fe and Co too low in energy beside many of their compounds, so one that has been made can seem unstable, most of all where that element is among its competing phases."], "values": {"unscreened_plasma_energy_of_free_electrons_eV": 3.2, "least_unscreened_plasma_energy_over_polarisations_eV": 2.7, "polarisation_of_plasmon_and_onset": "across c", "lowest_plasmon_eV": 22.9, "interband_onset_eV": null, "reflectance_percent": {"450 nm": 48, "550 nm": 55, "633 nm": 55, "650 nm": 55}, "permittivity_at_633_nm": {"ε1": 7.8, "ε2": 28}, "interband_ε2": {"0.5 eV": 56, "0.75 eV": 33, "1 eV": 29, "1.25 eV": 31, "1.5 eV": 27, "2 eV": 27, "3 eV": 16, "5 eV": 19}, "colour_CIELAB": {"L*": 79, "a*": -2, "b*": 6, "C*": 6}, "sunlight_absorbed_by_an_opaque_piece_percent": 45, "daylight_through_a_10_nm_film_percent": 18, "width_of_hyperbolic_range_eV": 0.0, "absorption_of_a_small_sphere_in_water_um2_per_um3": {"400 to 700 nm": 11, "700 to 1350 nm": 3.8}, "mean_interband_ε2_from_800_to_2500_nm": 33}, "structure": {"cell": {"a": 3.091, "c": 5.358}, "sites": [["W", "1a", 0, 0, 0], ["Cr", "1b", 0.5, 0.5, 0.289], ["Si", "1a", 0, 0, 0.5009], ["Si", "1b", 0.5, 0.5, 0.7554]], "relaxed_in": "r²SCAN", "starting_structure": "a calculated one from the Alexandria database"}, "ground_state": {"method": "r²SCAN", "program": "dft", "energy_above_hull_meV_per_atom": 86, "magnetic_order": "none"}, "notes_on_the_results": {"notes": ["The free electrons' plasma energy is 3.20 eV (3.4 across c and 2.7 along c). The plasmon is given for light polarised across c, where the crystal conducts best. That polarisation's ε₁ first rises through zero at 0.78 eV, but with an ε₂ of 34 that is too damped to count as a plasmon. The lowest zero that is sharp, or has little loss, is the plasmon at 22.90 eV.", "Up to 8 eV, the mean ε₂ of the transitions between bands has a local peak of 19 at 5.2 eV. For light polarised across c, the ε₂ of the transitions between bands is already over 1 at 0.3 eV, the lowest energy that is looked at, so no onset is given. A clear window, in which it stays under 1 just above the plasmon, is looked for only where the plasmon lies under 5 eV.", "At 633 nm, by axis, ε is 4.8 + 34i across c and 14 + 16i along c. Depending on the polarisation, it reflects 60% across c and 45% along c, a contrast of 15 points.", "Between 0.5 and 5 eV, a small sphere of it in water absorbs with its most prominent peak at 4.60 eV, where its cross-section for each volume is 29 μm² per μm³ and ε is 2.5 + 13i for the polarisation that absorbs most. The sphere's plasmon needs ε₁ near −3.5 and a small ε₂.", "From 5.11 eV to 5.75 eV, ε₁ is negative for one polarisation and positive for another, and that is the widest of several such stretches. But to count as hyperbolic it has to be larger in size than ε₂ in both, and no such range is 0.05 eV wide. Within that stretch it comes nearest at 5.24 eV, where ε is 2.5 + 18i across c and −3.2 + 22i along c."]}, "run_times": {"this_property": ["r²SCAN single point with independent-particle optics (4 atoms, 1,152 k-points, 46 bands, k·p interpolation between the k-points): 44 s on 4 vCPUs (Intel Xeon)."]}}